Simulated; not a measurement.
{"formula": "TlY2CuTe4", "space_group": "Cmcm", "property": "orbital make-up of the electronic states", "method": {"name": "r²SCAN+rVV10, with Löwdin's projections of the states", "program": "our DFT code", "known_error": "In our tests on 61 crystals, our DFT code and VASP agreed within 0.05 eV on a centre and 1 point on a share nine times in ten, but another choice of orbitals often changes a share by 10 to 60% of itself, and typically moves a centre by 0.1 eV, or by 0.3 for an early metal's d and 0.7 for a metal's p."}, "notes": ["Our DFT code projects the states on free atoms' orbitals, made orthogonal by Löwdin's method, and our own script averages over energy, so counts and shares are approximate.", "A shell's centre is the mean energy of the middle 80% of its filled states, over all its element's atoms, and its marks are the means around their 10% and 90% points. Its count includes its share of the bonds, so a formally empty shell has one too.", "The shares of the highest filled and the lowest empty state are means over any states that are degenerate with them. Those within 0.3 eV can differ, since a flatter band nearby can outweigh that state.", "The rest of the states lies in shells that aren't named, such as most elements' outer s, or in no orbital, as between the atoms. Most metals' empty p shells aren't projected on, so their neighbours' counts and shares take in part of that weight.", "The d shell of Y is wide enough to take in part of the neighbours' states, so its weight in the filled states can be too high.", "These states are calculated without spin–orbit coupling, which would split Te 5p and Tl 6p.", "The remaining notes are on the crystal's structure and ground state.", "r²SCAN+rVV10 puts Cu's and Ag's filled d levels too high, so such a compound's gap is typically 0.6 to 1.1 eV too narrow, and can close."], "values": {"filled_shells": {"Tl 6s": {"electrons_per_atom": 1.9, "centre_eV": -4.92, "lower_mark_eV": -6.1, "upper_mark_eV": -1.5}, "Tl 6p": {"electrons_per_atom": 1.0, "centre_eV": null, "lower_mark_eV": null, "upper_mark_eV": -1.3}, "Y 4d": {"electrons_per_atom": 1.9, "centre_eV": null, "lower_mark_eV": null, "upper_mark_eV": -1.1}, "Cu 3d": {"electrons_per_atom": 9.8, "centre_eV": -2.2, "lower_mark_eV": -3.3, "upper_mark_eV": -1.0}, "Te 5s": {"electrons_per_atom": 1.7, "centre_eV": -11.04, "lower_mark_eV": -11.7, "upper_mark_eV": -9.4}, "Te 5p": {"electrons_per_atom": 4.6, "centre_eV": -2.55, "lower_mark_eV": -4.4, "upper_mark_eV": -0.9}}, "shares_within_0.3_eV_of_the_valence_band_top_percent": {"Te 5p": 61, "Cu 3d": 22, "Y 4d": 7, "Tl 6s": 6, "Tl 6p": 2, "Te 5s": 1, "the rest": 3}, "shares_within_0.3_eV_of_the_conduction_band_bottom_percent": {"Y 4d": 79, "Te 5p": 12, "Tl 6p": 2, "Te 5s": 1, "Cu 3d": 1, "the rest": 6}, "shares_of_the_highest_filled_state_percent": {"Te 5p": 61, "Cu 3d": 20, "Tl 6s": 10, "Y 4d": 4, "Te 5s": 1, "the rest": 4}, "shares_of_the_lowest_empty_state_percent": {"Y 4d": 83, "Te 5p": 7, "Tl 6p": 4, "Te 5s": 1, "Cu 3d": 1, "the rest": 5}}, "structure": {"cell": {"a": 4.331, "b": 14.82, "c": 15.204}, "sites": [["Tl", "4c", 0, 0.1137, 0.25], ["Y", "8f", 0, 0.3647, 0.0658], ["Cu", "4c", 0, 0.8416, 0.25], ["Te", "4a", 0, 0, 0], ["Te", "4c", 0, 0.4406, 0.25], ["Te", "8f", 0, 0.2704, 0.6158]], "relaxed_in": "r²SCAN+rVV10", "starting_structure": "a calculated one from the Alexandria database"}, "ground_state": {"method": "r²SCAN+rVV10", "program": "our DFT code", "energy_above_hull_meV_per_atom": 11, "magnetic_order": "none"}, "notes_on_the_results": {"notes": ["Part of Tl 6p lies far down, among the s bands, which pull its lower mark down to −11.3 eV, and can pull its centre too, which comes out at −4.52 eV, so neither is given as a value.", "Part of Y 4d lies far down, among the s bands, which pull its lower mark down to −9.2 eV, and can pull its centre too, which comes out at −3.01 eV, so neither is given as a value.", "Energies are from the valence-band top, and states are counted down to −12 eV, or −17 for Tl 6s, Tl 6p, Y 4d, Te 5s and Te 5p. A shell may have gaps between its marks, so its centre is a mean and needn't be a level. Weight in a distant band can pull a mark far out, and the centre too."]}, "run_times": {"this_property": ["Our DFT code, r²SCAN+rVV10 single point with density of states (16 atoms, 147 k-points, 676-point k-mesh for the density of states): 2.0 min on 16 vCPUs (Intel Xeon)."]}}